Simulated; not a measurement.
{"formula": "Fr2AmO3", "space_group": "Cmc2_1", "property": "electric field gradients and quadrupole couplings", "method": {"name": "r²SCAN", "program": "dft", "known_error": "In our tests on 74 crystals, none a known magnet or with a U, 83 quadrupole couplings lay typically 10% from the measured ones, but small ones can be far off, and in four salts with nearly degenerate d orbitals Fe's Mössbauer splittings were mostly 1.6 to 3 times too large."}, "notes": ["The gradients are for atoms at rest. Vzz is the tensor's principal value of largest size. A coupling is the size of eQVzz/h, for the isotope's tabulated quadrupole moment Q (Stone, IAEA, INDC(NDS)-0833, 2021). A site's number counts its element's sites in the structure's order.", "Spin–orbit coupling is left out, which can move the gradients at and beside Am. In our tests it moved some heavy elements' by next to nothing, and Bi's in Bi₂Se₃ by over half.", "We haven't compared a gradient at Fr with measurement, so the known error doesn't cover it.", "The gradients are those of the magnetic state, whose order, uneven filling of the orbitals or slight distortion can give a site a gradient or an asymmetry that the structure's symmetry forbids. Where it makes a site's atoms differ, the largest is given. An NQR line leaves out the hyperfine field of that order, which would split it.", "The remaining notes are on the crystal's structure and ground state.", "Nearly all the compounds of Am and Fr from which the hull is built are copies of like elements' compounds, so a missing competing phase is likelier than usual.", "A partly filled 5f shell has several states in r²SCAN, and a calculation can end in one that is up to 0.1 eV per atom above the lowest, with another gap and another ranking of the magnetic orders. In our tests against measurement, r²SCAN bound trivalent americium too weakly, by about 0.8 eV for each Am atom, and tetravalent by 0.4. So it can make americium divalent where it really isn't.", "The ground state's moments on americium are the spins alone, without the orbital moments that spin–orbit coupling brings. In trivalent americium, the usual kind, the orbital moment cancels the spin, so americium may really have no moment.", "r²SCAN puts the filled 5f levels of americium too high and the empty ones too low, so the real gap may be much wider than r²SCAN's, as it was by 1.5 to 2 eV in our tests of three dioxides.", "The ground state's two gaps alone don't show whether spin–orbit coupling has inverted the bands.", "With spin–orbit coupling a gap in r²SCAN is usually too narrow, unless the bands are inverted, so it needn't be nearer the real one than the gap without.", "r²SCAN can choose the wrong magnetic order, or give one to a crystal that really has none."], "caution": "Some of these results are doubtful; see the notes after them.", "structure": {"cell": {"a": 11.812, "b": 7.652, "c": 6.603}, "sites": [["Fr", "8b", 0.1644, 0.1361, 0], ["Am", "4a", 0, 0.4314, 0.4582], ["O", "4a", 0, 0.1679, 0.4013], ["O", "8b", 0.1166, 0.4835, 0.7161]], "relaxed_in": "r²SCAN", "starting_structure": "a guess, made by putting other elements into another crystal's structure, with its cell estimated from like compounds, by learned potentials and a fit to DFT's volumes"}, "values": {"sites": {"Fr": {"Vzz_1e21_V_per_m2": 7.54, "asymmetry": 0.39}, "Am": {"Vzz_1e21_V_per_m2": null}, "O1": {"Vzz_1e21_V_per_m2": 2.75, "asymmetry": 0.95, "Vzz_axis": "at 82° to its shortest bond (to Am)", "isotope": "17O", "quadrupole_coupling_size_MHz": 1.7, "highest_NQR_line_MHz": 0.455}, "O2": {"Vzz_1e21_V_per_m2": 2.73, "asymmetry": 0.93, "Vzz_axis": "at 55° to its shortest bond (to Am)", "isotope": "17O", "quadrupole_coupling_size_MHz": 1.69, "highest_NQR_line_MHz": 0.452}}}, "ground_state": {"method": "r²SCAN", "program": "dft", "energy_above_hull_meV_per_atom": 0, "magnetic_order": "ferromagnetic", "kind_of_order_is_decided_in_this_method": false}, "notes_on_the_results": {"notes": ["In 10²¹ V/m², Vzz comes out as +56.7 (asymmetry 0.91) at Am. That isn't given as a value, since the f shell may be partly filled, and this calculation can't be relied on for which of its orbitals are filled.", "By Löwdin's projections, O1's p orbital along the axis of Vzz holds 1.62 electrons, and the two across it 1.69 each on average; O2's p orbital along the axis of Vzz holds 1.59 electrons, and the two across it 1.68 each on average. These counts move charge from anions to cations, so they compare only between sites with like neighbours, and to about 0.03 electron. In our tests an imbalance of under 0.2 electron followed the gradient poorly.", "Where the asymmetry is near 1, Vzz's sign and axis say little.", "The remaining notes are on the crystal's structure and ground state.", "The magnetic order is undecided, since the lowest states are too close to rank with confidence."]}, "run_times": {"this_property": ["r²SCAN single point with electric field gradients (12 atoms, 192 k-points, spin-polarised): 67 s on 16 vCPUs (Intel Xeon).", "r²SCAN single point (12 atoms, 192 k-points, spin-polarised): 78 s on 16 vCPUs (Intel Xeon).", "Together these used 39 vCPU-minutes."]}}